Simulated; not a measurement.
{"property": "core-level binding energies and their shifts (XPS)", "molecule": "AlHMe2", "molecule_name": "hydridodimethylaluminium", "structure_from": "One conformer of a single free molecule, which r²SCAN+rVV10 in our DFT code relaxed from the learned potential OrbMol's. Some such vapours are largely dimers, and some of these compounds may never have been made.", "series": ["Core levels of compounds of Al, as free molecules, changing the ligands"], "definition": "A binding energy is the energy that takes one electron out of that atom's core shell, with the other electrons relaxed and the nuclei held, as in the main line of an X-ray photoelectron spectrum (XPS). It counts from the vacuum level. A shift is this line less the other, so that a positive one is a higher binding energy. Its initial-state part is the change in the depth of the shell's Kohn–Sham level without a hole, and its final-state part is the rest, which is negative where the hole is better screened. Satellites, multiplets and vibrations are left out.", "method": "Plane-wave PAW DFT in VASP 6.6.1, in r²SCAN, HSE06, RPBE and PBEsol, all on that one structure, with a cutoff of 450 eV, real-space projectors, Gaussian smearing of 0.05 eV and a cube 16 Å wide, with the Coulomb kernel cut off. The PAW files are Al_GW, H and C. Each energy is the difference of two self-consistent total energies, with and without the hole (ΔSCF). The hole is spherical and has no spin, and the rest of the core is frozen. The runs have no spin. The electron leaves the molecule. With a hole the bands' fillings are held, with few or no empty bands, so VASP's warnings of too few bands and of their order are expected. The energy is minimised until a step gains under 3 meV, or for at most 40 steps (twice, if those still gain over 30), in PBEsol from the ground state's orbitals, and then in each other functional from the last one's. That aims at the state which grows out of the ground state, though where the hole pulls an empty level down, electrons can drift into it. Charges are Bader's, from critic2, and count the hole's own. They're only a rough guide to a shift, since a hole makes its atom's basin swell, and the border between two atoms of one element moves easily.", "scale": "The calculation gives only differences, so each functional is made to match one measured line of each element, which no shift depends on: Al 2p3/2 at 72.7 eV from the Fermi level in aluminium (as given by Preobrajenski et al., 2021), with HSE06 made to match r²SCAN on AlCl3 gas instead; C 1s at 290.84 eV in CH4 gas (as given by Wang and Chong, 2025). ", "known_errors": "Our lab check was on free molecules. r²SCAN missed 90 measured shifts between two gases or two atoms of one by 0.14 eV on average, or 7% of their mean size (HSE06 by 0.16 eV, RPBE by 0.21 eV and PBEsol by 0.17 eV), and by 0.8 at most, and had the right sign in 86 of the 86 of 0.2 eV or more. That met our own marks. It didn't cover all of this molecule's elements. The scale of Al is set in a metallic crystal, and carries over to other materials less well. On such scales r²SCAN's binding energies of gases were off from measurements by -0.1 to +0.1 eV for Sn, -1.2 to -0.3 eV for Ti, -1.1 to -0.3 eV for Cr, +0.3 to +0.4 eV for Fe and +0.2 to +0.9 eV for Co (at most 0.3%), and no other element was tested. A distance between such a line and another element's has that error too, and shifts between like compounds should be surer. On the molecules by which we chose the PAW files, r²SCAN's shifts differed on average from those of all-electron PySCF, whose whole core relaxes, by 0.15 eV for Al (6%; 6 molecules; 0.09 eV in the final-state part alone) and 0.05 eV for C (1%; 10 molecules; 0.03 eV in the final-state part alone). A line also depends on its structure: bonds 0.02 Å shorter moved one molecule's Hf 4f by 0.22 eV.", "second_code": "PySCF repeated the shifts on the same structures, also with a spherical hole that has no spin, but always in the line's own shell, and with the whole core relaxed. Its r²SCAN has all electrons, scalar relativity (X2C), and Dyall's triple-zeta basis, with its core functions on the hole's atom. That missed 84 of our check's measured shifts by 0.14 eV on average, or 7%, where VASP's r²SCAN missed them by 0.13. Its CCSD(T) correlates the valence of a Hartree–Fock state, in which our own script holds the hole as a fixed potential. It has no relativity, and def2-TZVP, which is uncontracted on the hole's atom. That missed 59 of our check's measured shifts by 0.07 eV on average, or 3%, where VASP's r²SCAN missed them by 0.10.", "lines": [{"line": "Al 2p3/2", "atom": "Al1", "which_is": "Al bonded to H and 2 C", "atoms_like_it_with_itself": 1, "bond_lengths_ang": {"H": [1.59], "C": [1.95, 1.95]}, "binding_energy_eV": {"r²SCAN": 79.8, "HSE06": 79.76, "RPBE": 79.75, "PBEsol": 79.78}, "shifts": [{"from": "free AlCl3's Al bonded to 3 Cl", "eV": {"r²SCAN": -2.84, "HSE06": -2.88, "RPBE": -2.64, "PBEsol": -2.63}, "initial-state_part_in_r²SCAN_eV": -3.06, "final-state_part_in_r²SCAN_eV": 0.22}], "that_shift_in_PySCF": {"eV": {"r²SCAN": -2.73, "CCSD(T)": -2.76}}, "in_r²SCAN": {"bader_charge_without_and_with_the_hole_e": [2.21, 2.23]}}, {"line": "C 1s", "atom": "C2", "which_is": "C bonded to 3 H and Al", "atoms_like_it_with_itself": 2, "bond_lengths_ang": {"H": [1.09, 1.09, 1.1], "Al": [1.95]}, "binding_energy_eV": {"r²SCAN": 289.66, "HSE06": 289.68, "RPBE": 289.65, "PBEsol": 289.75}, "shifts": [{"from": "free CH4's C bonded to 4 H", "eV": {"r²SCAN": -1.18, "HSE06": -1.16, "RPBE": -1.19, "PBEsol": -1.09}, "initial-state_part_in_r²SCAN_eV": -0.34, "final-state_part_in_r²SCAN_eV": -0.84}], "that_shift_in_PySCF": {"eV": {"r²SCAN": -1.19, "CCSD(T)": -1.23}}, "in_r²SCAN": {"bader_charge_without_and_with_the_hole_e": [-0.73, -1.35]}}], "agreement_of_the_functionals": {"shifts_whose_sign_they_agree_on": 2, "shifts_whose_sign_they_disagree_on": 0, "their_mean_span": "0.18 eV, or 9% of the shifts' mean size"}, "structure": {"about": "In Å. The atoms with lines are numbered.", "atoms": ["Al1 0.00 0.00 0.00", "C2 1.82 -0.04 -0.69", "H -1.13 -0.82 -0.76", "C -0.50 1.02 1.58", "H -1.38 1.64 1.41", "H 0.30 1.67 1.96", "H -0.77 0.34 2.40", "H 2.57 0.29 0.04", "H 2.11 -1.03 -1.05", "H 1.91 0.63 -1.55"]}, "run_times": ["a molecule's ground state and core hole in PySCF, in r²SCAN, 2 runs (10 atoms): 62 to 64 s each on 16 vCPUs (AMD EPYC, Intel Xeon).", "a molecule's ground state and core hole in PySCF, in CCSD(T), 2 runs (10 atoms): 49 to 103 s each on 16 vCPUs (AMD EPYC, Intel Xeon)."]}